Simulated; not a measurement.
{"subject": "a clean grain boundary", "material": "Rh (fcc)", "boundary": "Σ49 (9-14)[11-2] symmetric tilt boundary", "method": "Plane-wave PAW DFT in our DFT code, at 0 K, without vibrations or spin–orbit coupling. The cell is a periodic bicrystal of 130 atoms, with two equivalent boundaries about 13 Å apart. r²SCAN relaxed its atoms (to 0.01 eV/Å, from a shaken start in place of the program's test for saddles) and its third vector, with the other two held at r²SCAN's bulk lattice. The boundary's energy is the bicrystal's excess over the perfect crystal, on the same k-points in the plane. The work of separation is the energy to part one boundary into two faces in the same repeat, so it has no plastic work and no larger reconstruction. The faces are as the cut leaves them, and may keep part of the boundary. r²SCAN relaxed the faces on a coarser mesh, and their energy is on the bicrystal's. The values in PBEsol and RPBE are single points on r²SCAN's structures, scaled evenly to each method's own bulk volume. The bicrystal's mesh has 48 k-points, a Gaussian smearing of 0.15 eV is extrapolated to none, and the smooth cutoff's middle is 450 eV in r²SCAN, 450 eV in PBEsol and 450 eV in RPBE. The search for lower electronic states was on for these energies.", "search": "Potentials only proposed the structures. 2,508 trials, many with annealing, varied the grains' slide and the boundary's number of atoms, in one coincidence cell alone. Most ran on the learned potential NEP89, and the learned potential PET-MAD ranked the best. The first two searches, which were independent, ended on the same energy. r²SCAN relaxed 4 candidates, and this is the lowest that ended soundly, or the simplest within 0.003 J/m² plus 0.7% of it. The cut is the weakest that the potential found among 110 flat and wavy ones, with the two weakest compared in r²SCAN.", "lab_check": "This sort missed its lab check, of clean boundaries in metals. The median of three of our higher-energy boundaries stood for a polycrystal. The energies were measured hot, and ours are at 0 K. Works of separation are unchecked.", "our_tests": "These are of samples from all our crystals. Of 62 boundaries searched again, about three times as long and from other seeds, 4 fell by 3 to 5% in energy and no other by over 1%. In 30, grains 1.7 times as thick changed the energy by 1.3% on average (at most 6.5%), and the excess volume by 0.03 Å (10% of its mean). Relaxing 13 again, with no symmetry and the program's own tolerances and test for saddles, left 12 within 0.5%, while one grain of the other transformed. On six, VASP's r²SCAN was within 3% of our DFT code's in the work of separation, and in the energy within 4%, or 0.003 J/m² for a twin of 0.02.", "geometry": {"relation": "The upper grain is the lower one turned by 180° about the boundary's normal.", "disorientation_deg": 43.6, "lower_grain's_directions": {"x": "[11-2]", "y": "[-1 11 5]"}, "r²SCAN_lattice_constants_A": [3.801, 3.801, 3.801], "in_series": ["symmetric tilt about [11-2], at 88.8° (the tilt angle, which is 0° on (1-10))"]}, "boundary_energy_J_m2": {"r²SCAN": 1.634, "PBEsol": 1.806, "RPBE": 1.467}, "work_of_separation_J_m2": {"r²SCAN": 3.95, "PBEsol": 4.28, "RPBE": 3.1}, "agreement": "The methods agree on the sign of the boundary's energy, and span 21% of r²SCAN's value. The methods agree on the sign of the work of separation, and span 30% of r²SCAN's value.", "r²SCAN_form": {"about": "A bond joins atoms within 3.24 Å. An atom is disturbed if its nearest shells, of twelve or more atoms, lie, as a root mean square, over a tenth of the shortest bond from their places in either grain. A hole's radius is the distance from its middle to the nearest nucleus. Counts are for one boundary.", "excess_volume_A3_per_A2": 0.36, "repeat_in_coincidence_cells": 1, "repeat's_area_A2": 71.5, "the_boundary's_plane_is": "no mirror or glide plane", "disturbed_atoms_per_nm2": 32.2, "net_bonds_missing_per_nm2": 16.8, "bonds_cut_in_separation_per_nm2": 44.8, "shortest_distances_A": {"bicrystal": {"Rh–Rh": 2.34}, "bulk": {"Rh–Rh": 2.69}}, "roomiest_hole's_radius_A": {"bicrystal": 2.24, "bulk": 1.9}}, "r²SCAN_sites": {"about": "The 12 most disturbed of the boundary's unlike sites, and then the bulk's.", "columns": ["element", "height_over_the_boundary_A", "in_each_repeat", "bonds", "shortest_bond_A", "mean_bond_A", "voronoi_volume_A3", "bader_charge_e"], "rows": [["Rh", 0.28, 1, 11, 2.58, 2.69, 14.4, -0.03], ["Rh", 0.28, 1, 11, 2.65, 2.73, 15.2, -0.04], ["Rh", 0.25, 1, 9, 2.42, 2.56, 13.4, -0.05], ["Rh", 0.37, 1, 13, 2.72, 2.9, 17.0, 0.01], ["Rh", -0.9, 1, 10, 2.34, 2.61, 13.4, -0.01], ["Rh", -0.92, 1, 10, 2.38, 2.63, 13.9, -0.02], ["Rh", 0.4, 1, 13, 2.67, 2.86, 16.2, 0.0], ["Rh", -0.98, 1, 11, 2.54, 2.74, 15.0, -0.02], ["Rh", -1.21, 1, 11, 2.53, 2.77, 15.8, 0.01], ["Rh", 1.45, 1, 10, 2.38, 2.64, 14.3, 0.01], ["Rh", 1.42, 1, 10, 2.34, 2.61, 13.7, 0.01], ["Rh", -1.05, 1, 11, 2.64, 2.74, 15.3, -0.01], ["Rh", "bulk", null, 12, 2.69, 2.69, 13.7, 0.0]]}, "r²SCAN_other_forms": [{"repeat_in_coincidence_cells": 1, "boundary_energy_J_m2": 1.66, "excess_volume_A3_per_A2": 0.36}, {"repeat_in_coincidence_cells": 1, "boundary_energy_J_m2": 1.739, "excess_volume_A3_per_A2": 0.34}], "r²SCAN_structure": {"about": "The relaxed bicrystal, in Cartesian Å. One boundary lies at z = 12.84, and the other at about 0.", "cell": [[4.655, 0.0, 0.0], [-1.552, 15.36, 0.0], [0.0, 0.0, 25.678]], "atoms": ["Rh 2.28 6.69 0.25", "Rh 3.10 12.51 0.28", "Rh 0.74 3.11 0.28", "Rh 2.35 15.12 0.37", "Rh 1.50 9.24 0.40", "Rh -0.09 5.65 0.81", "Rh 0.69 11.64 1.42", "Rh 3.01 2.19 1.45", "Rh -0.83 8.29 1.54", "Rh -0.03 14.21 1.61", "Rh 2.23 4.69 1.83", "Rh 3.02 10.70 2.15", "Rh 0.68 1.27 2.21", "Rh 1.42 7.29 2.51", "Rh 2.26 13.29 2.65", "Rh -0.09 3.81 2.81", "Rh 0.69 9.76 3.13", "Rh 3.00 0.35 3.25", "Rh 3.78 6.31 3.39", "Rh -0.11 12.34 3.71", "Rh 2.22 2.87 3.83", "Rh 3.00 8.82 4.05", "Rh -0.88 14.79 4.20", "Rh 1.45 5.37 4.36", "Rh 2.24 11.37 4.62", "Rh -0.09 1.93 4.74", "Rh 0.68 7.89 4.99", "Rh 1.45 13.87 5.19", "Rh 3.78 4.45 5.33", "Rh -0.10 10.42 5.56", "Rh 2.24 0.99 5.73", "Rh 3.02 6.94 5.90", "Rh -0.88 12.92 6.19", "Rh 1.45 3.51 6.31", "Rh 2.23 9.48 6.52", "Rh 4.56 0.05 6.72", "Rh 0.69 6.00 6.87", "Rh 1.46 11.97 7.11", "Rh 3.80 2.56 7.23", "Rh -0.10 8.54 7.47", "Rh 0.68 14.47 7.68", "Rh 3.02 5.07 7.83", "Rh -0.86 11.03 8.07", "Rh 1.47 1.61 8.22", "Rh 2.24 7.59 8.37", "Rh 3.01 13.54 8.68", "Rh 0.69 4.12 8.79", "Rh 1.46 10.11 9.02", "Rh 3.79 0.68 9.22", "Rh -0.11 6.66 9.35", "Rh 0.70 12.58 9.61", "Rh 3.05 3.15 9.71", "Rh -0.88 9.17 10.00", "Rh -0.07 15.13 10.18", "Rh 2.23 5.75 10.28", "Rh 2.98 11.61 10.63", "Rh 0.68 2.20 10.72", "Rh 1.47 8.20 10.80", "Rh 2.24 14.19 11.22", "Rh -0.11 4.83 11.30", "Rh 0.63 10.73 11.62", "Rh 2.98 1.28 11.79", "Rh 3.68 7.28 11.86", "Rh -0.14 13.26 11.92", "Rh 2.17 3.86 11.94", "Rh 0.82 8.67 13.09", "Rh 0.01 2.85 13.12", "Rh 2.36 12.25 13.12", "Rh 0.75 0.24 13.21", "Rh 1.60 6.12 13.24", "Rh 3.19 9.71 13.65", "Rh 2.41 3.72 14.26", "Rh 0.09 13.17 14.29", "Rh 3.94 7.07 14.38", "Rh 3.13 1.15 14.45", "Rh 0.88 10.67 14.67", "Rh 0.08 4.66 14.99", "Rh 2.42 14.09 15.05", "Rh 1.68 8.07 15.35", "Rh 0.84 2.07 15.49", "Rh 3.19 11.55 15.65", "Rh 2.41 5.60 15.97", "Rh 0.10 15.01 16.09", "Rh -0.68 9.05 16.23", "Rh 3.21 3.02 16.55", "Rh 0.88 12.49 16.66", "Rh 0.10 6.54 16.88", "Rh 3.98 0.57 17.04", "Rh 1.65 9.99 17.20", "Rh 0.86 3.99 17.46", "Rh 3.19 13.43 17.58", "Rh 2.43 7.47 17.83", "Rh 1.65 1.49 18.03", "Rh -0.67 10.91 18.17", "Rh 3.20 4.94 18.40", "Rh 0.86 14.37 18.57", "Rh 0.08 8.42 18.74", "Rh 3.98 2.44 19.03", "Rh 1.65 11.85 19.15", "Rh 0.87 5.88 19.36", "Rh -1.46 15.31 19.56", "Rh 2.41 9.36 19.71", "Rh 1.64 3.39 19.95", "Rh -0.70 12.80 20.07", "Rh 3.20 6.82 20.31", "Rh 2.42 0.89 20.52", "Rh 0.08 10.29 20.67", "Rh 3.96 4.33 20.91", "Rh 1.63 13.75 21.06", "Rh 0.86 7.77 21.21", "Rh 0.10 1.82 21.52", "Rh 2.42 11.24 21.63", "Rh 1.65 5.25 21.86", "Rh -0.69 14.68 22.06", "Rh 3.21 8.70 22.19", "Rh 2.40 2.78 22.45", "Rh 0.05 12.21 22.55", "Rh 3.99 6.19 22.84", "Rh 3.17 0.23 23.02", "Rh 0.87 9.61 23.12", "Rh 0.12 3.75 23.47", "Rh 2.42 13.16 23.56", "Rh 1.63 7.16 23.64", "Rh 0.87 1.17 24.06", "Rh 3.21 10.53 24.14", "Rh 2.47 4.63 24.46", "Rh 0.12 14.08 24.63", "Rh -0.58 8.08 24.70", "Rh 3.25 2.10 24.76", "Rh 0.94 11.50 24.78"]}, "notes_on_the_results": {"doubts": ["In r²SCAN the cleaved cell is spin-polarised."]}, "run_times": ["search for the boundary's low forms, on the learned potential NEP89 (in LAMMPS) and the learned potential PET-MAD, 2 runs: 890 to 1,382 s each on 16 vCPUs (AMD EPYC).", "r²SCAN relaxation of the bulk, in our DFT code (1 atoms): 15 s on 16 vCPUs (AMD EPYC).", "r²SCAN relaxation of one form of the boundary, with single points of it and of the perfect crystal, in our DFT code, 3 runs (130 atoms): 355 to 732 s each on 32 vCPUs (AMD EPYC, Intel Xeon).", "r²SCAN relaxation of one form of the boundary, with single points of it and of the perfect crystal, in our DFT code (128 atoms): 670 s on 16 vCPUs (AMD EPYC).", "r²SCAN single points of the bicrystal and the perfect crystal, in our DFT code, 3 runs (128 to 130 atoms): 953 to 3,936 s each on 32 vCPUs (AMD EPYC, Intel Xeon).", "search for the weakest cut, on the learned potential PET-MAD (130 atoms): 146 s on 16 vCPUs (AMD EPYC).", "r²SCAN relaxation and single point of the cleaved cell, in our DFT code, 2 runs (130 atoms): 6,089 to 6,753 s each on 32 vCPUs (AMD EPYC).", "PBEsol relaxation of the bulk, in our DFT code (1 atoms): 12 s on 16 vCPUs (AMD EPYC).", "PBEsol single points of the bicrystal and the perfect crystal, in our DFT code (130 atoms): 435 s on 32 vCPUs (AMD EPYC).", "PBEsol single point of the cleaved cell, in our DFT code (130 atoms): 510 s on 32 vCPUs (AMD EPYC).", "RPBE relaxation of the bulk, in our DFT code (1 atoms): 13 s on 16 vCPUs (AMD EPYC).", "RPBE single points of the bicrystal and the perfect crystal, in our DFT code (130 atoms): 481 s on 32 vCPUs (AMD EPYC).", "RPBE single point of the cleaved cell, in our DFT code (130 atoms): 1,248 s on 32 vCPUs (AMD EPYC)."]}